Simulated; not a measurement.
{"formula": "LaCdTl", "space_group": "P6_3/mmc", "property": "plasma frequency and Fermi velocity", "method": {"name": "r²SCAN", "program": "The DFT code and BoltzTraP2 26.3.1", "known_error": "In our tests on 28 metals, its plasma frequencies missed the measured ones by 13% in the median and were mostly too high, most of all in the magnets Fe and FeSn, at 1.7 and 2.6 times the measured."}, "notes": ["BoltzTraP2 interpolated the bands from 4131 irreducible k-points. The sums over the Fermi surface are at 300 K, without spin–orbit coupling. The plasma frequency is Drude's, unscreened. All electrons are taken to have one mean free path λ, which isn't calculated. Correlations that make electrons heavier are left out.", "These are the figures of the magnetic order that is given, and can change much with that order.", "The remaining notes are on the crystal's structure and ground state.", "A real form can lie above another if it is made at high pressure or temperature. DFT can also misrank two forms, as r²SCAN puts rutile above anatase, and hcp Co above bcc."], "caution": "The crystal's structure or ground state is in some doubt; see the notes after the results.", "structure": {"cell": {"a": 5.012, "c": 7.811}, "sites": [["La", "2a", 0, 0, 0], ["Cd", "2c", "1/3", "2/3", 0.25], ["Tl", "2d", "1/3", "2/3", 0.75]], "relaxed_in": "r²SCAN", "starting_structure": "a calculated one from the Materials Project"}, "values": {"plasma_frequency_eV": 3.04, "rms_fermi_velocity_1e5_m_per_s": 4.45, "resistivity_times_mean_free_path_1e-16_ohm_m2": 25.6, "lowest_plasma_frequency_eV": 2.95, "highest_plasma_frequency_eV": 3.22, "resistivity_times_mean_free_path_along_best_axis_1e-16_ohm_m2": 21.4, "resistivity_times_mean_free_path_along_worst_axis_1e-16_ohm_m2": 28.5, "spin_polarisation_of_current_percent": -20}, "ground_state": {"method": "r²SCAN", "program": "dft", "energy_above_hull_meV_per_atom": 57, "magnetic_order": "ferromagnetic"}, "notes_on_the_results": {"notes": ["The plasma frequency is 2.95 eV in the ab plane and 3.22 along c, with a root mean square of 3.04.", "The resistivity times λ is 28.5 × 10⁻¹⁶ Ω m² in the ab plane and 21.4 along c, with a harmonic mean of 25.6.", "The mean plasma frequency is 1.93 eV for the majority spin and 2.35 eV for the minority spin, which add in squares. In these sums the two spins have 0.19 and 0.32 states per eV and atom, with root-mean-square velocities of 4.63 and 4.34 × 10⁵ m/s. With one relaxation time, the current's spin polarisation is 20%, in favour of the minority spin.", "The remaining notes are on the crystal's structure and ground state.", "The crystal lies 57 meV per atom above another structure of this formula, one from OQMD in space group P6_3mc.", "DFT often gives a metal weak moments that the real one lacks, so this one's may not be real."]}, "run_times": {"this_property": ["r²SCAN single point with band energies (6 atoms, 700 k-points, bands at 48 k-points, spin-polarised): 27 s on 4 vCPUs (AMD EPYC).", "r²SCAN single point with band energies, 12 runs (6 atoms, 700 k-points, spin-polarised): from 15 s (bands at 259 k-points) to 63 s (bands at 1,651 k-points) on 16 vCPUs (AMD EPYC), summing to 5.8 min.", "BoltzTraP2, band interpolation and Boltzmann transport, 5 runs (6 atoms): from 6 s (11 bands, 48 irreducible k-points) to 37 s (11 bands, 1,651 irreducible k-points) on 4 vCPUs (AMD EPYC), summing to 74 s.", "BoltzTraP2, band interpolation and Boltzmann transport (6 atoms, 10 bands, 4,131 irreducible k-points): 95 s on 32 vCPUs (Intel Xeon).", "Together these used 2.5 vCPU-hours."]}}